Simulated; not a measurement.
{"property": "capture of carriers at a defect's level", "host": "germanium", "formula": "Ge", "space_group": "Fd-3m", "defect": "As on a site of Ge next to P on a site of Ge", "symbol": "As_Ge–P_Ge", "level": "(+2/+1)", "series": ["Capture at the levels of As_Ge–P_Ge in germanium", "Capture at the (+2/+1) level of As_Ge in germanium, alone and with a neighbouring defect", "Capture at the (+2/+1) level of P_Ge in germanium, alone and with a neighbouring defect"], "method": "Every value is calculated by DFT, and not measured, in our plane-wave PAW DFT code. Each is under its method's name: the screened hybrid HSE06; DD-r²SCAN, which is r²SCAN with a share of 1/ε∞ = 0.065 of unscreened exact exchange; the middle-range hybrid HISS; or plain r²SCAN, whose gap is too narrow. The cell has 216 sites, on the measured lattice (at 298 K, doi:10.1107/S0021889875010965), with a shifted 2×2×2 k-mesh and smooth cutoffs centred on 360 eV (HSE06 and HISS) and 390 eV (DD-r²SCAN and r²SCAN). The defect's runs and the band edges take large frozen cores for Ge. Each charge's start came from a search of many sites, shapes and spins in r²SCAN and HSE06, on an earlier build. HSE06 relaxed those starts. To find two states that a downhill path joins, one charge's structure is then given the other charge and relaxed. Each method relaxed both states at those spins, and followed each along the line through the minima, with closed shells kept unpolarised. Lower electronic states were searched for at both minima's structures, and not at the other points. The points take a looser SCF tolerance than the default, which moved a test's energy by under 0.2 meV. Where the carrier leaves its orbital on the defect, the difference of the two curves is extended as a straight line. Levels have Kumagai and Oba's correction (Phys. Rev. B 89, 195205), and count from that method's own band edges. Cross-sections follow Alkauskas, Yan and Van de Walle (Phys. Rev. B 90, 075202), on each method's anharmonic curves. All take HSE06's electron–phonon coupling with the bands within 26 meV of the edge, uncorrected for the cell's charge, and a point charge's Sommerfeld factor at HSE06's harmonic mean mass. That analysis is by our own code. There is no spin–orbit coupling, dispersion term, vibrational entropy or narrowing of the gap by vibrations.", "lab_check": {"result": "This kind missed most of the marks that were set before it was compared with measurements. Only its levels passed. The figures are HSE06's, mostly for Si, Ge and GaN, and no gate oxide or silicon nitride was checked.", "levels": "Passed in HSE06 and DD-r²SCAN, and missed in the other two. 55 of 57 were found, and missed by 0.13 eV on average (10% of the gap), and by up to 0.67. DD-r²SCAN's missed by 0.13, HISS's by 0.18 and r²SCAN's by 0.28. Differences within a host missed by 0.14 eV, which is 90% of their mean size, though those over 0.2 eV had the right sign in 93% of pairs. The only three in oxides (Ga₂O₃ and ZnO) were all about 0.4 eV too shallow (34 to 71% of their depth). HSE06's gaps of GaN and AlN are 8% too narrow, and the other hybrids' 5 to 16% too wide. Oxides' gaps may be further off.", "relaxation_energies": "Missed. 20 were too large by 0.17 eV on average (53% of the measured mean), as an offset and not a factor, and the other hybrids' were larger still. In GaN about 0.07 eV of that comes from how the measured ones are defined. Changes within a host were good to 28%, and those over 0.1 eV had the right sign in 96% of pairs. Ten phonon energies were 37% too low, largely as they leave out the ions beyond the cell.", "light": "Missed. All 16 energies were too low, by 0.45 eV on average (17%; DD-r²SCAN's missed by 12% and HISS's by 11%) and by up to 1.3 in ZnO, though changes over 0.2 eV within a host all had the right sign. Ten widths in GaN were within 11% on average, but their order was unreliable.", "cross_sections": "Missed badly. 30 of 44 got a value. The 16 that release under three times their relaxation energy were off by a median factor of 10, and by up to 10⁵. The other 14 were off by a median factor of about 6,000, and by up to 10¹⁰ or more, nearly all too low, as were all 7 at attractive centres.", "barriers": "Missed. The cross-sections' own had a value for only 11, which missed by 0.02 eV on average, or as much as their size. Of the 16 classical barriers on the curves, 8 were under 0.1 eV, and the rest were 0.12 to 2.3 eV. So a high barrier or a small cross-section here doesn't show that the real capture is slow."}, "known_error": "A random sample, of 69 levels of 25 defects, was repeated in HSE06 in a cell about twice as large, at one k-point. In gaps over 2 eV the levels moved by 0.3% of the gap on average, the relaxation energies by 1.5% of their mean and the barriers by 5% of theirs. In narrower gaps those were 1.3%, 7% and 27%, the last mostly in a few cases. Cross-sections typically moved under twofold, but at worst by over 10⁵ (in Ge). By the later, fuller set of those repeats, about one in nine distances between the minima, and one in seven Huang–Rhys factors, moved by 10% or more. Searching 26 crossings in all coordinates changed their barriers by about 20% of their mean, and lowered 5 by over 0.1 eV. In a small cell, VASP's HSE06 repeated 172 sums of the two relaxation energies to 0.3% of their mean in the wider gaps, and to 0.5% in the narrower. In one more it ended in another electronic state, and was 55% higher. A barrier that rests on an extended curve is rough. Searching 61 defects again, with three times the random moves, found a lower state at 7 of their 183 stable charges (4%).", "definitions": "Q is the mass-weighted distance along the straight line from the higher charge's minimum (x = 0) to the lower's (x = 1). A charge's relaxation energy is its energy at the other's structure above its own minimum. Its phonon energy is from the cell's curvature along Q about that minimum, and its Huang–Rhys factor counts the phonons in its relaxation. A barrier on the curves is the least classical energy at which the two states meet, with the carrier at its band's edge. Tunnelling or a crossing off the line can make a real activation energy far lower, and a repulsive centre's field adds to it. Marcus's is (released − λ)²/4λ, for the mean relaxation energy λ, where the two are within twofold. A capture is inverted if it releases more than the final charge's relaxation energy. Light's energies are vertical ones, between the level and that band's edge. They're given where they lie in the gap and both charges keep the carrier on the defect, and don't show that it glows. A width is at half height, for a Gaussian. It takes one vibration along the line for all those in the cell, and so is narrower than they would give wherever soft and stiff ones both take part. A cross-section is for direct capture by many phonons alone, into one final structure, and is the coefficient over √(3kT/m), with the density-of-states mass. It leaves out capture through excited or hydrogen-like states, other vibrations, Auger capture and light, so a real one can be far larger. The carrier is taken to be in its band, though many oxides trap holes by themselves. A host's atom between the sites, with an empty site beside it, has sometimes just swung aside by about 1 Å, with its bonds whole. A small v is a vacancy.", "band_gap_eV": {"HSE06": 0.79, "DD-r²SCAN": 0.7, "HISS": 1.06, "r²SCAN": 0.45}, "level_above_valence_band_eV": {"HSE06": 0.23, "DD-r²SCAN": 0.12, "HISS": 0.37, "r²SCAN": 0.01}, "distance_between_the_minima_u½Å": {"HSE06": 3.11, "DD-r²SCAN": 3.12, "HISS": 3.27, "r²SCAN": 2.97}, "longest_move_of_an_atom_Å": {"HSE06": 0.21, "DD-r²SCAN": 0.22, "HISS": 0.23, "r²SCAN": 0.21}, "states": [{"charge": 2, "net_spin_μB": 0, "structure_in_HSE06": "One As lies on a 4-fold site of Ge, with 1 P at 2.41 Å and 3 Ge at 2.52 Å. One P lies on a 4-fold site of Ge, with 1 As at 2.41 Å and 3 Ge at 2.43 Å. Those two atoms are 2.41 Å apart.", "relaxation_energy_eV": {"HSE06": 0.32, "DD-r²SCAN": 0.3, "HISS": 0.41, "r²SCAN": 0.25}, "phonon_energy_meV": {"HSE06": 19, "DD-r²SCAN": 19, "HISS": 21, "r²SCAN": 18}, "Huang_Rhys_factor": {"HSE06": 17.0, "DD-r²SCAN": 16.0, "HISS": 20.0, "r²SCAN": 14.0}}, {"charge": 1, "net_spin_μB": 1, "structure_in_HSE06": "One As lies on a 4-fold site of Ge, with 3 Ge at 2.47 Å and 1 P at 2.70 Å. One P lies on a 4-fold site of Ge, with 3 Ge at 2.37 Å and 1 As at 2.70 Å. Those two atoms are 2.70 Å apart.", "relaxation_is_a_rough_one_from_an_extended_curve_in": "HSE06, DD-r²SCAN, HISS and r²SCAN", "relaxation_energy_eV": {"HSE06": 0.22, "DD-r²SCAN": 0.22, "HISS": 0.31, "r²SCAN": 0.19}, "phonon_energy_meV": {"HSE06": 14, "DD-r²SCAN": 15, "HISS": 16, "r²SCAN": 14}, "Huang_Rhys_factor": {"HSE06": 16.0, "DD-r²SCAN": 15.0, "HISS": 20.0, "r²SCAN": 14.0}}], "electron_capture": {"reaction": "As_Ge–P_Ge(+2) + e⁻ → As_Ge–P_Ge(+1)", "centre": "attractive", "energy_released_eV": {"HSE06": 0.56, "DD-r²SCAN": 0.58, "HISS": 0.69, "r²SCAN": 0.44}, "barrier_rests_on_an_extended_curve_in": "HSE06, DD-r²SCAN, HISS and r²SCAN", "barrier_on_the_curves_eV": {"HSE06": 0.24, "DD-r²SCAN": "0.2 to 0.3, by where the extension begins", "HISS": 0.21, "r²SCAN": 0.14}, "Marcus's_barrier_eV": {"HSE06": 0.08, "DD-r²SCAN": 0.1, "HISS": 0.07, "r²SCAN": 0.05}, "doubts_on_the_cross_section": "An attractive centre often captures much faster through its hydrogen-like states.", "direct_multiphonon_cross_section_at_300_K_cm²": {"HSE06": 1.2e-15, "HISS": 1.9e-15, "r²SCAN": 1.6e-14}, "its_range_among_the_hybrids_in_decades": 0.2, "in_HSE06": {"coupling_eV_per_u½Å": 0.033, "coupling_taken_at": "As_Ge–P_Ge(+1)", "Sommerfeld_factor_at_300_K": 7.4, "coefficient_at_300_K_cm³_per_s": 3e-08, "cross_section_cm²": {"150 K": 1.3e-16, "450 K": 4.2e-15}, "its_activation_energy_near_300_K_eV": 0.09}}, "hole_capture": {"reaction": "As_Ge–P_Ge(+1) + h⁺ → As_Ge–P_Ge(+2)", "centre": "repulsive", "energy_released_eV": {"HSE06": 0.23, "DD-r²SCAN": 0.12, "HISS": 0.37, "r²SCAN": 0.01}, "barrier_rests_on_an_extended_curve_in": "r²SCAN", "barrier_on_the_curves_eV": {"HSE06": 0.01, "DD-r²SCAN": 0.03, "HISS": 0.0, "r²SCAN": 0.05}, "Marcus's_barrier_eV": {"HSE06": 0.0, "DD-r²SCAN": 0.02, "HISS": 0.0, "r²SCAN": 0.05}, "no_cross_section": "No usable electron–phonon coupling was obtained."}, "agreement_between_methods": {"the_level_lies": {"in the gap's lower half": "HSE06, DD-r²SCAN, HISS and r²SCAN"}, "the_lower_barrier_on_the_curves_is": {"the hole's": "HSE06, HISS and r²SCAN"}, "the_electron's_capture_is": {"inverted": "HSE06, DD-r²SCAN, HISS and r²SCAN"}, "the_hole's_capture_is": {"not inverted": "HSE06, DD-r²SCAN, HISS and r²SCAN"}, "range_of_λ_among_the_hybrids_as_percent_of_its_mean": 34}, "atoms_in_HSE06": {"orbital_that_takes_the_carrier": "By Löwdin's projections at x = 0.5 and one k-point, which can make like atoms differ, it has 24% on P1 (mostly p) and 24% on As1 (mostly p), and 10% on the half of the atoms that is furthest from the defect.", "bonds_and_near_distances_that_change_most_Å_from_+2_to_+1": ["As1–P1 2.405 → 2.699", "Ge2–P1 2.432 → 2.370", "Ge3–P1 2.433 → 2.370", "Ge1–P1 2.432 → 2.370", "Ge4–As1 2.521 → 2.472", "Ge6–As1 2.521 → 2.472"], "columns": "atom | place at x = 0, in Å from the defect's middle | move to x = 1, in Å | moments at x = 0 and 1, in μB", "nearest_atoms": ["As1 | 0.69 -0.69 0.69 | 0.05 -0.05 0.05 | 0.00 0.22", "P1 | -0.69 0.69 -0.69 | -0.12 0.12 -0.12 | 0.00 0.27", "Ge1 | 0.72 2.09 -2.09 | -0.07 0.04 -0.04 | 0.00 0.02", "Ge2 | -2.09 2.09 0.72 | -0.04 0.04 -0.07 | 0.00 0.02", "Ge3 | -2.09 -0.72 -2.09 | -0.04 0.07 -0.04 | 0.00 0.02", "Ge4 | -0.74 -2.16 2.16 | 0.08 -0.02 0.02 | 0.00 0.04", "Ge5 | 2.16 -2.16 -0.74 | 0.02 -0.02 0.08 | 0.00 0.04", "Ge6 | 2.16 0.74 2.16 | 0.02 -0.08 0.02 | 0.00 0.04"]}, "curves_in_HSE06": {"columns": "x | Q in u½Å | the cell's energy in eV above its own minimum, of As_Ge–P_Ge(+2) | of As_Ge–P_Ge(+1). Brackets mark a point that the curve leaves out, as one charge's electrons are changing their state there or before it, and a dash one that wasn't obtained.", "points": ["-1.83 | -5.68 | 2.673 | (2.949)", "-1.46 | -4.54 | 1.461 | (1.749)", "-1.06 | -3.29 | 0.657 | (0.949)", "-0.61 | -1.91 | 0.189 | (0.473)", "0.00 | 0.00 | 0.000 | (0.202)", "0.25 | 0.78 | 0.024 | 0.125", "0.50 | 1.56 | 0.090 | 0.058", "0.75 | 2.33 | 0.189 | 0.015", "1.00 | 3.11 | 0.316 | 0.000", "1.77 | 5.51 | (0.808) | 0.142", "2.59 | 8.07 | (1.328) | 0.583", "3.52 | 10.94 | (1.970) | 1.349", "4.70 | 14.61 | – | 2.593"]}, "host_crystal": {"primitive_cell_Å": ["0.0000 2.8289 -2.8289", "-2.8285 -2.8288 0.0000", "0.0000 2.8289 2.8289"], "supercell_matrix": [[3, 6, 3], [3, 0, 3], [3, 0, -3]], "nearest_image_Å": 17, "means_over_directions_in_HSE06": {"optical_permittivity": 15.36, "static_permittivity": 15.4}, "masses_of_one_band_and_valley_in_HSE06": {"electron": {"density_of_states": 0.21, "harmonic_mean": 0.12}, "hole": {"density_of_states": 0.39, "harmonic_mean": 0.077}}}, "notes_on_the_results": {"notes_with_values_in_HSE06_unless_they_name_another_method": ["In the search for starts this pair at +2 and +1 lay above its separated parts at every Fermi level, so there it isn't bound, and would last only while they can't move."]}, "run_times": ["HSE06 relaxation and search for lower electronic states in our DFT code, 3 runs (216 atoms): 40 to 44 s each on one H100.", "HSE06 in our DFT code: both charges' relaxations, the points of both curves, and the searches for lower electronic states (216 atoms): 436 s on one H100.", "HSE06 relaxation of the perfect supercell, and band edges in the primitive cell, in our DFT code (216 atoms): 15 s on one H100.", "HSE06 electron–phonon couplings with the band edges in our DFT code (216 atoms): 187 s on one H100.", "DD-r²SCAN in our DFT code: both charges' relaxations, the points of both curves, and the searches for lower electronic states (216 atoms): 735 s on one H100.", "DD-r²SCAN relaxation of the perfect supercell, and band edges in the primitive cell, in our DFT code (216 atoms): 21 s on one H200.", "HISS in our DFT code: both charges' relaxations, the points of both curves, and the searches for lower electronic states (216 atoms): 453 s on one H100.", "HISS relaxation of the perfect supercell, and band edges in the primitive cell, in our DFT code (216 atoms): 36 s on one H200.", "r²SCAN in our DFT code: both charges' relaxations, the points of both curves, and the searches for lower electronic states (216 atoms): 5,210 s on 32 vCPUs (Intel Xeon 6975P-C).", "r²SCAN relaxation of the perfect supercell, and band edges in the primitive cell, in our DFT code (216 atoms): 46 s on 32 vCPUs (AMD EPYC)."]}